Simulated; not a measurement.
{"formula": "MgGaBi", "space_group": "F-43m", "property": "Bader charges", "method": {"name": "r²SCAN+rVV10, with Bader's analysis of the density", "program": "our DFT code", "known_error": "In our tests on over 100 crystals, our DFT code's and VASP's mean charges of an element differed by 0.01 e in the median, and by about 0.3 e at most, in perchlorates, where our DFT code's match a calculation with all the electrons."}, "notes": ["A Bader charge is not an oxidation state: in a salt it's usually smaller, and in an alloy it also counts how the atoms share the space.", "Our own script averages the atoms' charges, and gives any maximum of the density on a bond between two like atoms of a non-metal or metalloid to those atoms.", "The values leave out spin–orbit coupling.", "The remaining notes are on the crystal's structure and ground state.", "Without spin–orbit coupling, the gap in r²SCAN+rVV10 of a compound of Pb, Bi or Po can be far wider than the real one, as it is in PbTe and Bi₂Te₃.", "With spin–orbit coupling a gap in r²SCAN+rVV10 is usually too narrow, so it needn't be nearer the real one than the gap without."], "values": {"mean_charges_e": {"Mg": 1.51, "Ga": -0.31, "Bi": -1.2}, "mean_basin_volumes_Å3": {"Mg": 7.1, "Ga": 27.8, "Bi": 44.0}}, "structure": {"cell": {"a": 6.81}, "sites": [["Mg", "4a", 0, 0, 0], ["Ga", "4c", 0.25, 0.25, 0.25], ["Bi", "4d", 0.75, 0.75, 0.75]], "relaxed_in": "r²SCAN+rVV10", "starting_structure": "a calculated one from the Alexandria database"}, "ground_state": {"method": "r²SCAN+rVV10", "program": "our DFT code", "energy_above_hull_meV_per_atom": 155, "magnetic_order": "none"}, "run_times": {"this_property": ["Our DFT code, r²SCAN+rVV10 single point with Bader charges (3 atoms, 8×8×8 k-mesh): 14 s on 4 vCPUs (Intel Xeon)."]}}